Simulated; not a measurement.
{"formula": "Bi3Sb", "space_group": "Pmm2", "property": "Bader charges", "method": {"name": "r²SCAN+rVV10, with Bader's analysis of the density", "program": "our DFT code", "known_error": "In our tests on over 100 crystals, our DFT code's and VASP's mean charges of an element differed by 0.01 e in the median, and by about 0.3 e at most, in perchlorates, where our DFT code's match a calculation with all the electrons."}, "notes": ["Sites are numbered by element in the order of the structure's list, and are given only where an element's atoms differ by 0.05 e or more.", "A Bader charge is not an oxidation state: in a salt it's usually smaller, and in an alloy it also counts how the atoms share the space.", "Our own script averages the atoms' charges, and gives any maximum of the density on a bond between two like atoms of a non-metal or metalloid to those atoms.", "Electrons between the atoms, as in an electride, count as an atom's unless the density has a maximum there.", "The values leave out spin–orbit coupling."], "structure": {"cell": {"a": 4.44, "b": 6.392, "c": 4.836}, "sites": [["Bi", "1a", 0, 0, 0], ["Bi", "1b", 0, 0.5, 0.0867], ["Bi", "1c", 0.5, 0, 0.5739], ["Sb", "1d", 0.5, 0.5, 0.4958]], "relaxed_in": "r²SCAN+rVV10", "starting_structure": "a calculated one from the Alexandria database"}, "values": {"mean_charges_e": {"Bi": 0.08, "Sb": -0.23}, "charges_of_unlike_sites_e": {"Bi1": -0.03, "Bi2": 0.16, "Bi3": 0.1}, "mean_basin_volumes_Å3": {"Bi": 34.0, "Sb": 35.1}}, "ground_state": {"method": "r²SCAN+rVV10", "program": "our DFT code", "energy_above_hull_meV_per_atom": 13, "magnetic_order": "none"}, "run_times": {"this_property": ["Our DFT code, r²SCAN+rVV10 single point with Bader charges (4 atoms, 1,540 k-points): 14 s on 16 vCPUs (Intel Xeon)."]}}